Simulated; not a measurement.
{"formula": "FeSnCl4", "space_group": "P2_1/c", "property": "electric field gradients and quadrupole couplings", "method": {"name": "r²SCAN+U+rVV10 (U = 2.5 eV on Fe)", "program": "dft", "known_error": "In our tests on 74 crystals, none a known magnet or with a U, 83 quadrupole couplings lay typically 10% from the measured ones, but small ones can be far off, and in four salts with nearly degenerate d orbitals Fe's Mössbauer splittings were mostly 1.6 to 3 times too large."}, "notes": ["The gradients are for atoms at rest. Vzz is the tensor's principal value of largest size. A coupling is the size of eQVzz/h, for the isotope's tabulated quadrupole moment Q (Stone, IAEA, INDC(NDS)-0833, 2021). A site's number counts its element's sites in the structure's order.", "Spin–orbit coupling is left out, which can move the gradients at and beside Sn. In our tests it moved some heavy elements' by next to nothing, and Bi's in Bi₂Se₃ by over half.", "The gradients are those of the magnetic state, whose order, uneven filling of the orbitals or slight distortion can give a site a gradient or an asymmetry that the structure's symmetry forbids. Where it makes a site's atoms differ, the largest is given. An NQR line leaves out the hyperfine field of that order, which would split it.", "The remaining notes are on the crystal's structure and ground state.", "In our tests on five chlorides and bromides, the gap in r²SCAN with a U was up to 1.5 eV too narrow.", "r²SCAN+U+rVV10 can choose the wrong magnetic order, or give one to a crystal that really has none."], "caution": "The crystal's structure or ground state is in some doubt; see the notes after the results.", "values": {"sites": {"Fe": {"Vzz_1e21_V_per_m2": 18.3, "asymmetry": 0.05}, "Sn": {"Vzz_1e21_V_per_m2": -8.45, "asymmetry": 0.29}, "Cl1": {"Vzz_1e21_V_per_m2": -9.67, "asymmetry": 0.71, "Vzz_axis": "at 88° to its shortest bond (to Fe)", "isotope": "35Cl", "quadrupole_coupling_size_MHz": 19.1, "highest_NQR_line_MHz": 10.3}, "Cl2": {"Vzz_1e21_V_per_m2": -10.8, "asymmetry": 0.79, "Vzz_axis": "at 88° to its shortest bond (to Fe)", "isotope": "35Cl", "quadrupole_coupling_size_MHz": 21.3, "highest_NQR_line_MHz": 11.7}, "Cl3": {"Vzz_1e21_V_per_m2": 8.21, "asymmetry": 0.72, "Vzz_axis": "towards a neighbouring Sn", "isotope": "35Cl", "quadrupole_coupling_size_MHz": 16.2, "highest_NQR_line_MHz": 8.79}, "Cl4": {"Vzz_1e21_V_per_m2": -6.97, "asymmetry": 0.23, "Vzz_axis": "at 86° to its shortest bond (to Fe)", "isotope": "35Cl", "quadrupole_coupling_size_MHz": 13.8, "highest_NQR_line_MHz": 6.94}}}, "structure": {"cell": {"a": 6.462, "b": 6.098, "c": 15.974, "beta": 107}, "sites": [["Fe", "4e", 0.0922, -0.2397, 0.0636], ["Sn", "4e", 0.34, 0.7791, 0.8271], ["Cl", "4e", -0.0515, 0.4213, 0.3009], ["Cl", "4e", 0.1228, 0.5679, -0.073], ["Cl", "4e", 0.4449, 0.6072, 0.1623], ["Cl", "4e", 0.2609, 0.0708, 0.0206]], "relaxed_in": "r²SCAN+U+rVV10 (U = 2.5 eV on Fe)", "starting_structure": "a calculated one from the Alexandria database"}, "ground_state": {"method": "r²SCAN+U+rVV10", "program": "dft", "energy_above_hull_meV_per_atom": 26, "magnetic_order": "antiferromagnetic", "kind_of_order_is_decided_in_this_method": false}, "notes_on_the_results": {"notes": ["By Löwdin's projections, Cl1's p orbital along the axis of Vzz holds 1.95 electrons, and the two across it 1.77 each on average; Cl2's p orbital along the axis of Vzz holds 1.96 electrons, and the two across it 1.80 each on average; Cl3's p orbital along the axis of Vzz holds 1.73 electrons, and the two across it 1.88 each on average. These counts move charge from anions to cations, so they compare only between sites with like neighbours, and to about 0.03 electron. In our tests an imbalance of under 0.2 electron followed the gradient poorly.", "The remaining notes are on the crystal's structure and ground state.", "The crystal's relaxation moved far from the starting structure.", "The magnetic order is undecided, since the lowest states are too close to rank with confidence.", "The pattern of the opposed spins is in doubt, since the order that was lowest in rougher runs seems to lack a change of structure by which the ground state gained. The gap depends on the order: in r²SCAN+U+rVV10 and on the same k-points, another state, with a net moment of 4.0 μB per formula unit, has a gap that is 0.10 eV narrower.", "The electrons with a U may settle in several states, and this is the lowest that a search found in this cell."]}, "run_times": {"this_property": ["r²SCAN+U+rVV10 single point with electric field gradients (24 atoms, 64 k-points, spin-polarised): 2.0 min on 16 vCPUs (Intel Xeon).", "r²SCAN+U+rVV10 single point (24 atoms, 64 k-points, spin-polarised): 4.3 min on 16 vCPUs (Intel Xeon).", "Together these used 1.7 vCPU-hours."]}}